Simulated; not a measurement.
{"formula": "Hf2Co21B6", "space_group": "Fm-3m", "property": "magnetic moments under pressure", "method": {"name": "r²SCAN, from cells of slightly less and more volume with the shape and atoms relaxed, at 0 K", "program": "dft", "known_error": "In our tests of r²SCAN on three strongly magnetic metals, the net moment's fall with pressure was within 12% of the measured one in two of them, but three times too small in YFe₂, and in 29 crystals whose d ln m/d ln V was 1 or more, another meta-GGA found no magnetic order in half, and typically differed by a factor of two in the rest."}, "notes": ["The values leave out spin–orbit coupling.", "The remaining notes are on the crystal's structure and ground state.", "r²SCAN puts the magnetic metals Cr, Fe and Co too low in energy beside many of their compounds, so one that has been made can seem unstable, most of all where that element is among its competing phases.", "r²SCAN can give a metal moments that are too large, or that the real one lacks, and can choose the wrong order."], "caution": "Some of these results are doubtful; see the notes after them.", "structure": {"cell": {"a": 10.525}, "sites": [["Hf", "8c", 0.25, 0.25, 0.25], ["Co", "4a", 0, 0, 0], ["Co", "32f", 0.3863, 0.3863, 0.3863], ["Co", "48h", 0, 0.1718, 0.1718], ["B", "24e", 0.2704, 0, 0]], "relaxed_in": "r²SCAN", "starting_structure": "a calculated one from the Materials Project"}, "values": {"log_moment_slope_with_log_volume": 1.34, "hydrostatic_bulk_modulus_GPa": 222}, "ground_state": {"method": "r²SCAN", "program": "dft", "energy_above_hull_meV_per_atom": 44, "magnetic_order": "ferromagnetic"}, "notes_on_the_results": {"notes": ["With 2% less and more volume (steps of 0.02 in ln V), and the shape and atoms relaxed, in the same magnetic order, the pressure changes by +4.50 and −4.38 GPa, which is a bulk modulus of 222 GPa.", "The integral of the spin density's size, which is 1.19 μB per atom, changes by −3.02% when squeezed and by +2.33% when stretched, so d ln m/d ln V is 1.34. The net moment changes by −1.006 and +0.586 μB per formula unit.", "Its elastic constants didn't settle whether the structure is mechanically stable, and these results are for it with its symmetry kept."]}, "run_times": {"this_property": ["r²SCAN relaxation in a fixed cell, 3 runs (29 atoms, 7×7×7 k-mesh, spin-polarised): from 49 s (3 steps) to 1.8 min (4 steps) on 16 vCPUs, summing to 3.7 min."]}}